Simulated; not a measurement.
{"formula": "BaCaCdSb2", "space_group": "Cmc2_1", "property": "electronic permittivity and Born charges", "method": {"name": "HSE06 perturbation theory, with the ions held, on the structure from r²SCAN+rVV10", "program": "dft", "known_error": "In our tests of HSE06 on 19 crystals without moments, the electronic permittivity was typically 2% from the measured one, and at worst 35% too low."}, "notes": ["The structure's stability wasn't tested in HSE06.", "The values leave out spin–orbit coupling.", "The remaining notes are on the crystal's structure and ground state.", "Without spin–orbit coupling, a narrow gap in r²SCAN+rVV10 of a compound of Sb, Te, Hg or Tl can be too wide as well as too narrow.", "With spin–orbit coupling a gap in r²SCAN+rVV10 is usually too narrow, so it needn't be nearer the real one than the gap without."], "caution": "Some of these results are doubtful; see the notes after them.", "values": {"electronic_permittivity": null, "refractive_index": null, "principal_refractive_indices": null, "birefringence": null, "reflectance_below_the_gap": null, "electronic_polarisability_Å3_per_formula_unit": null, "electronic_permittivity_tensor": null, "born_charges_e": null}, "structure": {"cell": {"a": 4.733, "b": 18.704, "c": 7.415}, "sites": [["Ba", "4a", 0, 0.1978, 0], ["Ca", "4a", 0, 0.0206, 0.3007], ["Cd", "4a", 0, 0.406, 0.132], ["Sb", "4a", 0, 0.1663, 0.5169], ["Sb", "4a", 0, 0.4413, 0.5195]], "relaxed_in": "r²SCAN+rVV10", "starting_structure": "a calculated one from the Open Quantum Materials Database"}, "ground_state": {"method": "r²SCAN+rVV10", "program": "dft", "energy_above_hull_meV_per_atom": 0, "magnetic_order": "none"}, "notes_on_the_results": {"notes": ["Those differ slightly, which adds to the error of any difference between the runs, and can by itself fail a check.", "The numbers that follow are only as calculated, and are too unsure to count as results. The response to a field didn't converge with the k-points of our usual mesh, and no finer one was run.", "Electronic permittivity ε∞, with the ions held: 9.94 along a, 9.79 along b and 9.55 along c, with a mean of 9.76. Well below the gap and above the vibrations, the mean gives a refractive index of 3.124, and the birefringence is 0.062.", "Born charges in e, as means over directions: Ba +2.74 (principal values +2.14, +2.37 and +3.72), Ca +2.04 (principal values +1.52, +2.16 and +2.44), Cd +1.63 (principal values +1.37, +1.69 and +1.84), Sb1 −3.20 (principal values −3.51, −3.23 and −2.87), Sb2 −3.21 (principal values −3.42, −3.34 and −2.87).", "Where the gap without exact exchange is narrow or closed, as it is here, HSE06's electronic permittivity can be far off."]}, "run_times": {"this_property": ["HSE06 single point (10 atoms, 36 k-points): 23 s on 16 vCPUs (Intel Xeon).", "HSE06 DFPT permittivity and Born charges with their ground state (10 atoms, 36 k-points): 17 min on 32 vCPUs (Intel Xeon).", "r²SCAN DFPT permittivity and Born charges with their ground state (10 atoms, 36 k-points): 3.1 min on 16 vCPUs (Intel Xeon).", "r²SCAN DFPT permittivity and Born charges with their ground state (10 atoms, 80 k-points, 270-point k-mesh for the density and further k-points of its own for the field's response): 4.1 min on 16 vCPUs (Intel Xeon).", "Together these used 11 vCPU-hours."]}}